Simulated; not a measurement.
{"formula": "Sc2VAl3", "space_group": "R-3m", "property": "magnetocrystalline anisotropy and orbital moments", "method": {"name": "r²SCAN with spin–orbit coupling, in the projected form, by second variation, summed by tetrahedra", "program": "dft", "known_error": "On 20 ferromagnetic metals in our tests, given their measured structures and orders, it had the measured easy direction for 16 and the anisotropy constant within a factor of two for 10, but another order can reverse its sign. r²SCAN has no unique form for spins that can tilt. On 60 random magnets with small cells, in the DFT code but with smearing, older PAW data and coarser k-meshes, the spin–orbit part in its multicollinear form, which we trust less, differed from the projected form's by a median of 21%, and had the other sign for 6. In the projected form, second variation came within 10% of self-consistent runs for 56 of the 58 of those that had both."}, "notes": ["In the calculated order, spins are opposed in all of the V–V pairs at 5.34 Å and in none at 5.39 Å. The real crystal's pattern can be another.", "The anisotropy is for 0 K, and includes the dipolar energy. We haven't tested the orbital moments against measurements.", "The remaining notes are on the crystal's structure and ground state.", "r²SCAN can give a metal moments that are too large, or that the real one lacks, and can choose the wrong order."], "structure": {"cell": {"a": 5.385, "c": 13.026}, "sites": [["Sc", "6c", 0, 0, 0.3725], ["V", "3a", 0, 0, 0], ["Al", "9d", 0.5, 0, 0.5]], "relaxed_in": "r²SCAN", "starting_structure": "a calculated one from the Alexandria database"}, "values": {"anisotropy_constant_MJ_per_m3": 0.0034, "anisotropy_energy_meV_per_magnetic_atom": 0.0023, "easy_axis": "c", "direction_is_clear_of_the_k_point_error": true, "orbital_moments_μB": {"spins along c": {"V": -0.024}, "spins along a": {"V": -0.02}}}, "ground_state": {"method": "r²SCAN", "program": "dft", "energy_above_hull_meV_per_atom": 0, "magnetic_order": "antiferromagnetic"}, "notes_on_the_results": {"notes": ["Spin–orbit coupling is added to the collinear state by second variation. In r²SCAN the spin moments within atomic spheres are Sc ±0.08, V ±2.13 μB.", "The easy axis is c. Spins at right angles to it, along a, cost 0.0023 meV per magnetic atom more, so K = 0.0034 MJ/m³, to within about 0.0004 from the k-points and how they are summed.", "In meV per magnetic atom, the energy along a less that along c is made of +0.0132 from spin–orbit coupling in second variation with smearing, −0.0006 from removing the smearing and −0.0102 from the dipolar fields between the atoms (without a sample's shape). Half the change in each element's spin–orbit energy is Sc +0.0120, V −0.0027, Al +0.0039. That splits what two elements cause together equally between them, and would add up to the first part if second order were exact.", "Orbital moments are means over a site's atoms, projected on orthogonalised (Löwdin) atomic orbitals, in second variation, and positive where parallel to the atom's spin.", "The dipolar part is summed over the spin density of the run without spin–orbit coupling. It leaves out each atom's field on itself, taking an atom to be all the points that lie nearest to it. With touching spheres as the atoms, it would be −0.0157 meV per magnetic atom, in place of −0.0102.", "In its projected form, r²SCAN sees the spin density only along the direction that is being tested, so a tilt of the spins away from that direction has no exchange field.", "The finest k-mesh has 1,568 points. The directions' energies are summed on it by tetrahedra, which have no smearing but converge more slowly with the k-mesh. The density, the spin and orbital moments and the elements' shares have a Gaussian smearing of 0.1 eV. The PAW data and the cutoff, of 429 eV, are the defaults of the DFT code."]}, "run_times": {"this_property": ["r²SCAN single point (12 atoms, 196 k-points, spin-polarised): 20 s on 4 vCPUs (Intel Xeon).", "NumPy and SciPy, dipolar sum over the spin density: 8 s on 4 vCPUs (Intel Xeon).", "r²SCAN single point with force-theorem magnetic anisotropy, continued from the converged state (12 atoms, 196 k-points, 1,568-point k-mesh for the non-self-consistent bands, spin-polarised): 2.4 min on 4 vCPUs (Intel Xeon).", "Together these used 11 vCPU-minutes."]}}